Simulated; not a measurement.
{"formula": "Y2RhAuAl4", "space_group": "Amm2", "property": "Mössbauer parameters", "of": {"nucleus": "197Au"}, "method": {"name": "r²SCAN", "program": "dft", "known_error": "Those of linear gold(I) were 11 to 38% too small, and those of square-planar gold(III) up to 1.9 mm/s off, most of all where the measured one is near zero."}, "notes": ["Spin–orbit coupling is left out, which can move the gradients at and beside Au. In our tests it moved some heavy elements' by next to nothing, and Bi's in Bi₂Se₃ by over half.", "The line was fitted to shifts from −1.47 to +2.45 mm/s, so one outside that range may be further off."], "values": {"sites": {"Au": {"isomer_shift_mm_per_s": null, "quadrupole_splitting_mm_per_s": 1.79, "Vzz_1e21_V_per_m2": 16.7, "asymmetry": 0.21, "Vzz_axis": "along a"}}}, "structure": {"cell": {"a": 6.978, "b": 4.252, "c": 10.341}, "sites": [["Y", "2a", 0, 0, 0], ["Y", "2b", 0.5, 0, 0.1382], ["Rh", "2a", 0, 0, 0.2781], ["Au", "2b", 0.5, 0, 0.8547], ["Al", "4c", 0.1894, 0, 0.7138], ["Al", "4c", 0.2977, 0, 0.4202]], "relaxed_in": "r²SCAN", "starting_structure": "a calculated one from the Open Quantum Materials Database"}, "ground_state": {"method": "r²SCAN", "program": "dft", "energy_above_hull_meV_per_atom": 48, "magnetic_order": "none"}, "notes_on_the_results": {"notes": ["The parameters are for atoms at rest. Velocities are for the γ ray of 77.3 keV. The splitting has the sign of eQVzz, for the ground level's tabulated quadrupole moment Q of +547 mb (Stone, IAEA, INDC(NDS)-0833, 2021).", "At Au the isomer shift comes out as +5.35 mm/s.", "By Löwdin's projections in the DFT code, Au's d orbitals hold 9.48 electrons, and dxy + dx²−y² − (dxz + dyz)/2 − dz² is +0.01, with z along the axis of Vzz. These counts move charge from anions to cations, so they compare only between sites with like neighbours, and to about 0.03 electron. A positive imbalance makes Vzz more positive, but uneven p orbitals, which aren't counted, often outweigh it.", "The isomer shift is against a source in Pt, from the density at the nucleus by a straight line that is fitted to the measured shifts of 12 sites. It misses those by nearly a fifth of their range, so the shift isn't given as a value."]}, "run_times": {"this_property": ["r²SCAN single point with electric field gradients (8 atoms, 2,700 k-points): 3.1 min on 4 vCPUs (Intel Xeon).", "r²SCAN single point with electric field gradients on a coarser k-mesh as a check (8 atoms, 1,344 k-points): 52 s on 4 vCPUs (Intel Xeon).", "r²SCAN single point (8 atoms, 576 k-points): 32 s on 4 vCPUs (AMD EPYC).", "Together these used 18 vCPU-minutes."]}}